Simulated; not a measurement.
{"formula": "CaNbO3", "space_group": "R3c", "property": "surface energy and work function", "of": {"face": "(1 0 -1 1)", "terminations": ["half a plane of O, with Ca at 0.29 Å beneath it as cut", "half a plane of O, with Nb at 0.79 Å, O at 1.56 Å and O at 1.89 Å beneath it as cut"]}, "method": {"name": "r²SCAN on a slab", "program": "dft"}, "notes": ["The cut leaves half of one plane on each side, and a face that ends in a whole plane can have very different values.", "The slab's two sides differ, so its energy and stress are their means, and any pair of numbers is in the order of the terminations.", "The slab is bare and stoichiometric. A learned potential (PET-OMat) chose its cut and starting positions, from which r²SCAN relaxed it, with its middle held.", "The remaining notes are on the crystal's structure and ground state.", "Without a U, r²SCAN can turn an insulating oxide or halide with moments into a metal.", "r²SCAN can give a metal moments that are too large, or that the real one lacks, and can choose the wrong order."], "caution": "Some of these results are doubtful; see the notes after them.", "values": {"mean_surface_energy_J_per_m2": null, "work_function_eV": null}, "structure": {"cell": {"a": 5.6, "c": 13.708}, "sites": [["Ca", "6a", 0, 0, 0], ["Nb", "6a", 0, 0, 0.2358], ["O", "18b", 0.0898, 0.3376, 0.3162]], "relaxed_in": "r²SCAN", "starting_structure": "a calculated one from the Open Quantum Materials Database", "slab": {"atoms": 60, "thickness_A": 13.7, "surface_cell": {"a": 5.6, "b": 9.69, "gamma": 90.0}}}, "ground_state": {"method": "r²SCAN", "program": "dft", "energy_above_hull_meV_per_atom": 84, "magnetic_order": "ferromagnetic", "kind_of_order_is_decided_in_this_method": false}, "notes_on_the_results": {"notes": ["Those differ slightly, which adds to the error of any difference between the runs, and can by itself fail a check.", "The slab, or the cell that it's set against, may not have kept the crystal's state of spins and orbitals. So its figures are unreliable, and none is given as a value.", "The cut breaks 11.1 Ca–O (2.37 to 2.63 Å) and 11.1 Nb–O (2.02 to 2.04 Å) bonds per nm², besides 5.5 Ca–O (3.04 Å) contacts, for the two new faces together.", "The remaining notes are on the crystal's structure and ground state.", "Another structure of this formula, one from the Materials Project in space group Pnma, lies 23 meV per atom below the crystal.", "The magnetic order is undecided, since a rougher run with opposed spins, which are slight within the atomic spheres, ended near or below parallel spins and wasn't followed up."], "on_the_method": {"known_error": "None applies, since it gives no value."}}, "run_times": {"this_property": ["The learned potential PET-OMat, first guess at the structure, which DFT may not use (10 atoms): 8 s on 4 vCPUs (AMD EPYC).", "The learned potential PET-OMat, screening and relaxations of candidate slabs, 3 runs (at most 96 atoms): from 85 s (1 face) to 4.5 min (13 faces) on 16 vCPUs (AMD EPYC), summing to 7.3 min.", "r²SCAN relaxation in a fixed cell, 4 runs (spin-polarised, cell with vacuum): from 2.4 min (30 atoms, 49 k-points, 8 steps) to 15 min (60 atoms, 28 k-points, 9 steps) on 16 vCPUs (Intel Xeon), summing to 32 min.", "r²SCAN single point, 12 runs (spin-polarised): from 45 s (10 atoms, 1,500 k-points) to 14 min (60 atoms, 60 k-points, cell with vacuum) on 16 vCPUs, summing to 57 min.", "r²SCAN relaxation in a fixed cell (30 atoms, 49 k-points, spin-polarised, cell with vacuum, 9 steps): 25 min on 16 vCPUs (Intel Xeon).", "r²SCAN single point (30 atoms, 100 k-points, spin-polarised, cell with vacuum): 7.4 min on 16 vCPUs (Intel Xeon).", "Together these used 34 vCPU-hours.", "These runs were for 5 cuts of its faces together."]}}